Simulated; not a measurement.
{"formula": "Ca6Si2NF", "space_group": "Fm-3m", "property": "Seebeck coefficient against doping and temperature", "of": {"carriers": "electrons"}, "method": {"name": "Boltzmann equation at a constant relaxation time, on r²SCAN's bands with spin–orbit coupling", "program": "The DFT code and BoltzTraP2 26.3.1", "known_error": "In our tests on 18 doped crystals with gaps under 1 eV in r²SCAN, it missed 76 measured coefficients by 24 μV/K in the median, and nine in ten by under 100."}, "notes": ["BoltzTraP2 interpolated the bands from 103 k-points that symmetry leaves distinct, and misses further points near the edges by about 3 meV.", "Each mass is that of one parabolic band with as many electrons and the same conductivity or Seebeck coefficient. Those are of the electrons alone, and count the undoped crystal's own among them.", "While one sign of carrier conducts, the coefficient depends on how the relaxation time changes with energy, and not on its length. The second set of values has scattering in proportion to the density of states, which in doped crystals missed measurements by more, nearly always falling short, and sometimes had the wrong sign.", "The highest power factor is sought among the dopings of 10¹⁷ to 10²¹ per cm³ that give the coefficient the carriers' own sign, and leave the Fermi level within 0.5 eV of the gap.", "Doping only moves the Fermi level in the static crystal's bands, which is crude at 10²¹ per cm³. Phonon drag and polarons are left out, and whether the crystal can be so doped or so heated isn't calculated."], "caution": "Some of these results are doubtful; see the notes after them.", "values": {"net_doping_per_cm3": [1e+18, 1e+19, 1e+20, 1e+21], "seebeck_coefficient_microvolt_per_K": {"300 K": [-345, -166, -56, null], "600 K": [-249, -258, -111, null], "900 K": [17, -204, -157, -60]}, "seebeck_coefficient_with_scattering_by_density_of_states_microvolt_per_K": {"300 K": [-278, -104, -13, null], "600 K": [-259, -184, -43, null], "900 K": [-68, -174, -78, -2]}, "conductivity_over_relaxation_time_1e18_per_ohm_m_s": {"300 K": [0.19, 1.7, 11, null], "600 K": [0.21, 1.3, 9.8, null], "900 K": [0.97, 1.4, 8.8, 48]}, "undoped_seebeck_coefficient_microvolt_per_K": {"300 K": -25, "600 K": 45, "900 K": 58}, "undoped_seebeck_coefficient_with_scattering_by_density_of_states_microvolt_per_K": {"300 K": -217, "600 K": -82, "900 K": -40}, "undoped_conductivity_over_relaxation_time_1e18_per_ohm_m_s": {"300 K": 0.0015, "600 K": 0.16, "900 K": 0.97}, "undoped_carriers_of_each_sign_per_cm3": {"300 K": 4000000000000000.0, "600 K": 5.5e+17, "900 K": 4.2e+18}, "fermi_level_above_the_conduction_band_bottom_eV": {"300 K": [-0.04, 0.03, 0.17, null], "600 K": [-0.14, -0.02, 0.15, null], "900 K": [-0.16, -0.09, 0.12, 0.5]}, "conductivity_mass_in_electron_masses": {"300 K": [0.15, 0.17, 0.26, null], "600 K": [0.2, 0.21, 0.29, null], "900 K": [0.26, 0.27, 0.32, 0.58]}, "seebeck_mass_in_electron_masses": {"300 K": [0.31, 0.33, 0.41, null], "600 K": [0.37, 0.37, 0.44, null], "900 K": [0.42, 0.43, 0.47, 0.69]}, "highest_power_factor_over_relaxation_time_1e10_W_per_m_K2_s": {"300 K": 4.7, "600 K": 12, "900 K": 22}, "doping_at_that_power_factor_per_cm3": {"300 K": 1e+19, "600 K": 6e+19, "900 K": 2e+20}, "seebeck_coefficient_at_that_power_factor_microvolt_per_K": {"300 K": -143, "600 K": -137, "900 K": -130}, "gap_of_these_bands_eV": 0.38}, "structure": {"cell": {"a": 9.524}, "sites": [["Ca", "24e", 0.2426, 0, 0], ["Si", "8c", 0.25, 0.25, 0.25], ["N", "4a", 0, 0, 0], ["F", "4b", 0.5, 0.5, 0.5]], "relaxed_in": "r²SCAN", "starting_structure": "a calculated one from the Alexandria database"}, "ground_state": {"method": "r²SCAN", "program": "dft", "energy_above_hull_meV_per_atom": 0, "magnetic_order": "none"}, "notes_on_the_results": {"notes": ["The undoped crystal's own electrons and holes change the coefficient by 10 μV/K or more up to 10¹⁸ per cm³ at 600 K and up to 10¹⁹ at 900 K, and the second set's often at heavier doping and lower temperature too. Those values, of which some even have their sign reversed, hang on the gap, and on giving electrons and holes the same relaxation time. r²SCAN usually makes a gap too narrow. HSE06 gives these bands a gap of 0.66 eV.", "The bands have a gap of 0.38 eV, against a gap of 0.39 eV without spin–orbit coupling.", "Within 0.3 eV of their bottom, the conduction bands have minima at Γ (one valley, shared by 2 bands).", "The undoped values hang on the gap, and the coefficient above all on the assumption that electrons and holes have the same relaxation time. At 600 and 900 K the two sets disagree even in its sign, so the bands alone don't settle it. At 300 K they hold only for a perfect crystal, since a real one's defects can outnumber so few carriers.", "A null Seebeck coefficient at one doping is where the Fermi level would lie over 0.5 eV beyond the gap, which wasn't calculated.", "The remaining notes are on the crystal's structure and ground state.", "In r²SCAN, a gap as narrow as this crystal's is often half the real one, or less."]}, "run_times": {"this_property": ["r²SCAN+SOC single point with band energies, 4 runs (10 atoms, 5×5×5 k-mesh): from 9 s (bands at 16 k-points) to 15 s (bands at 43 k-points) on 16 vCPUs (AMD EPYC), summing to 48 s.", "BoltzTraP2, band interpolation and Boltzmann transport (10 atoms, 8 bands, 103 irreducible k-points): 6 s on 4 vCPUs (AMD EPYC).", "BoltzTraP2, band interpolation and search for valleys (10 atoms, 8 bands, 103 irreducible k-points): 8 s on 4 vCPUs (AMD EPYC).", "Together these used 14 vCPU-minutes."]}}